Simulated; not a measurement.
{"material": "P4/nmm BiOCl(001) on P4₂/mnm RuO₂(110)", "what": "A dielectric film's permittivity, and the inverse capacitance of its ideal interface, calculated in r²SCAN+rVV10", "check_against_measurements": "The interface capacitance from this method failed its check against measurements, so it is only an ideal, abrupt interface's and shouldn't be taken for a real device's. On six measured capacitors it did worse than guessing, being about 60 m²/F too low for two of amorphous Al₂O₃, for which sapphire stood in, and from 7 too low to 9 too high for the others. The permittivities were far better than guessing, but also missed the bars that were set beforehand: the static one through a few crystals with soft modes, and the electronic one narrowly.", "cell": {"method": "Both lattices are from r²SCAN+rVV10 in VASP, and the electrode is strained to fit the film. This is the pair's smallest fit, whose faces needn't be those that would grow. The learned potential PET-MAD, with D3's dispersion, relaxed 32 placings and chose the endings and how the two lie. r²SCAN+rVV10 in our DFT code then relaxed the stack to 0.01 eV/Å, within any symmetry that it nearly had, and with the electrode's last 3 Å held where that potential left it. The DFT runs have no spin. It wasn't searched for unstable modes, and nothing tests whether the two would react.", "film": {"bulk_lattice_lengths_A": [3.893, 3.893, 7.352], "atoms": 150, "thickness_between_outer_atoms_A": 35.0, "plane_at_the_interface_before_relaxing": "5 Cl"}, "electrode": {"bulk_lattice_lengths_A": [4.469, 4.469, 3.11], "atoms": 96, "thickness_between_outer_atoms_A": 12.0, "plane_at_the_interface_before_relaxing": "4 O", "strain_in_the_plane": "−1.1% and −2.6%"}, "shortest_distance_across": "2.72 Å, from the electrode's O to the film's Cl"}, "definitions": "The permittivity is along the film's normal. For a film of thickness t, 1/C per area is t/(ε ε₀) plus this one interface's inverse capacitance, and a capacitor's other interface adds its own. t counts from where the film would begin if all its atoms had the density of its middle, and each Å by which that plane is moved into the film adds 11.29/ε m²/F. A negative value only means that the film acts thinner than t. The added oxide thickness is the same quantity in Å of SiO₂. The electrode's imperfect screening is included. A small part of that, the Fermi level's rise within its bands, was worked out from its levels outside the program. Here t counts from 0.78 Å above the electrode's highest atom. Our DFT code's own output counts t from the input's dielectric_boundary, midway between the two sides, and lacks that small part, so it prints another value.", "with_relaxed_ions": {"method": "r²SCAN+rVV10, on 3×3 k-points with 0.15 eV of Gaussian smearing. A charged sheet over the film draws in 3×10¹² holes per cm², and the values come from a straight line through the potential's change in the film. The ions relax in its field, at 0 K, with the film free along its normal and in shear but clamped in its plane. Constant forces cancel those that the first relaxation left. Electrons were tried first, with frozen ions, and gave no value.", "program": "Our DFT code (PAW, 500 eV)", "known_error": "The permittivity was a median of 4% from measurements at room temperature, on 39 crystals, but four of the five measured above 30 came out 18 to 110% too high. The inverse capacitance failed its check, and in trials on about 40 stacks a thicker film, a tighter relaxation or an electrode's finer k-mesh moved it by up to 0.8 m²/F, but for one that then fell into another structure.", "errors_from_the_lines_bend_and_any_leak_alone": {"permittivity": 0.05, "inverse_capacitance_m2_per_F": 0.08}, "static_permittivity": 11.8, "inverse_interface_capacitance_m2_per_F": 2.1, "added_oxide_thickness_A": 0.7}, "with_frozen_ions": {"method": "r²SCAN+rVV10, on 3×3 k-points with 0.15 eV of Gaussian smearing. A charged sheet over the film draws in 3×10¹² holes per cm², and the values come from a straight line through the potential's change in the film. The ions are frozen. Electrons were tried first, with frozen ions, and gave no value.", "program": "Our DFT code (PAW, 500 eV)", "known_error": "The permittivity was 5% too high on average, against 36 measured crystals. This inverse capacitance wasn't compared with measurements. A k-mesh twice as fine moved it by up to 0.3 m²/F on ten electrodes. VASP repeated it within 0.5 on five of the six stacks that had a value in both codes.", "errors_from_the_lines_bend_and_any_leak_alone": {"permittivity": 0.009, "inverse_capacitance_m2_per_F": 0.08}, "electronic_permittivity": 4.76, "inverse_interface_capacitance_m2_per_F": 3.7, "added_oxide_thickness_A": 1.3}, "bulk_crystal": {"method": "The dielectric response of the film's bulk crystal in r²SCAN+rVV10, along the film's normal, at 0 K and in a fixed cell", "program": "our DFT code", "known_error": "Against measurements, the electronic value was 5% too high on average (41 crystals). The static one was a median of 5% off (43), but up to 60% too high where a mode is soft, and over three times too high in rutile.", "pressure_at_this_lattice_GPa": -0.1, "static_permittivity": 11.8, "electronic_permittivity": 4.77}, "structure": {"about": "As relaxed above. The first 150 atoms are the film's.", "cell_in_the_plane_A": [[3.893, 7.786], [-7.786, 3.893]], "symbols": "Cl Bi O O Bi Cl Cl Bi O O Bi Cl Cl Bi O O Bi Cl Cl Bi O O Bi Cl Cl Bi O O Bi Cl Cl Bi O O Bi Cl Cl Bi O O Bi Cl Cl Bi O O Bi Cl Cl Bi O O Bi Cl Cl Bi O O Bi Cl Cl Bi O O Bi Cl Cl Bi O O Bi Cl Cl Bi O O Bi Cl Cl Bi O O Bi Cl Cl Bi O O Bi Cl Cl Bi O O Bi Cl Cl Bi O O Bi Cl Cl Bi O O Bi Cl Cl Bi O O Bi Cl Cl Bi O O Bi Cl Cl Bi O O Bi Cl Cl Bi O O Bi Cl Cl Bi O O Bi Cl Cl Bi O O Bi Cl Cl Bi O O Bi Cl O Ru Ru O O O O Ru Ru O O O O Ru Ru O O O O Ru Ru O O O O Ru Ru O O O O Ru Ru O O O O Ru Ru O O O O Ru Ru O O O O Ru Ru O O O O Ru Ru O O O O Ru Ru O O O O Ru Ru O O O O Ru Ru O O O O Ru Ru O O O O Ru Ru O O O O Ru Ru O O O", "positions_A": "-1.95 3.88 54.49; -3.90 5.83 53.12; -3.90 3.88 51.87; -1.95 5.83 51.87; -1.95 3.88 50.62; -3.90 5.83 49.29; -1.95 3.88 47.09; -3.90 5.83 45.76; -3.90 3.88 44.51; -1.95 5.83 44.51; -1.95 3.88 43.26; -3.90 5.83 41.93; -1.95 3.88 39.73; -3.90 5.83 38.40; -3.90 3.88 37.15; -1.95 5.83 37.15; -1.95 3.88 35.90; -3.90 5.83 34.57; -1.95 3.88 32.37; -3.90 5.83 31.04; -3.90 3.88 29.79; -1.95 5.83 29.79; -1.96 3.88 28.54; -3.90 5.83 27.21; -1.95 3.90 25.01; -3.89 5.81 23.65; -3.90 3.88 22.34; -1.97 5.85 22.37; -1.93 3.84 21.14; -4.19 5.69 19.45; -1.95 7.77 54.49; -3.90 9.72 53.12; -3.90 7.77 51.87; -1.95 9.72 51.87; -1.95 7.77 50.62; -3.90 9.72 49.29; -1.95 7.77 47.09; -3.90 9.72 45.76; -3.90 7.77 44.51; -1.95 9.72 44.51; -1.95 7.77 43.26; -3.90 9.72 41.93; -1.95 7.77 39.73; -3.90 9.72 38.40; -3.90 7.77 37.15; -1.95 9.72 37.15; -1.95 7.77 35.90; -3.90 9.72 34.57; -1.95 7.77 32.37; -3.90 9.72 31.04; -3.90 7.78 29.79; -1.95 9.72 29.79; -1.95 7.77 28.54; -3.91 9.72 27.20; -1.95 7.77 25.02; -3.88 9.72 23.70; -3.87 7.75 22.40; -1.94 9.69 22.37; -1.95 7.77 21.17; -4.12 9.72 19.95; -5.85 3.88 54.49; -0.01 1.94 53.12; -0.01 -0.01 51.87; -5.85 5.83 51.87; -5.85 3.88 50.62; -0.01 1.94 49.29; -5.85 3.88 47.09; -0.01 1.94 45.76; -0.01 -0.01 44.51; -5.85 5.83 44.51; -5.85 3.88 43.26; -0.01 1.94 41.93; -5.85 3.88 39.73; -0.01 1.94 38.40; -0.01 -0.01 37.15; -5.85 5.83 37.15; -5.85 3.88 35.90; -0.01 1.94 34.57; -5.85 3.88 32.37; -0.01 1.94 31.04; -0.01 -0.01 29.79; -5.85 5.83 29.79; -5.85 3.88 28.54; -0.01 1.94 27.20; -5.85 3.87 25.01; -0.01 1.94 23.69; -3.89 11.64 22.48; -5.82 5.78 22.44; -5.87 3.92 21.14; -0.01 1.94 20.18; 1.94 3.88 54.49; -0.01 5.83 53.12; -0.01 3.88 51.87; 1.94 5.83 51.87; 1.94 3.88 50.62; -0.01 5.83 49.29; 1.94 3.88 47.09; -0.01 5.83 45.76; -0.01 3.88 44.51; 1.94 5.83 44.51; 1.94 3.88 43.26; -0.01 5.83 41.93; 1.94 3.88 39.73; -0.01 5.83 38.40; -0.01 3.88 37.15; 1.94 5.83 37.15; 1.94 3.88 35.90; -0.01 5.83 34.57; 1.94 3.88 32.37; -0.01 5.83 31.04; -0.01 3.88 29.79; 1.94 5.83 29.79; 1.94 3.88 28.54; 0.00 5.83 27.20; 1.94 3.87 25.00; -0.03 5.83 23.70; -0.02 3.91 22.48; 1.94 5.83 22.51; 1.91 3.92 21.21; 0.22 5.83 19.95; 1.94 7.77 54.49; -0.01 9.72 53.12; -0.01 7.77 51.87; -1.95 1.94 51.87; 1.94 7.77 50.62; -0.01 9.72 49.29; 1.94 7.77 47.09; -0.01 9.72 45.76; -0.01 7.77 44.51; -1.95 1.94 44.51; 1.94 7.77 43.26; -0.01 9.72 41.93; 1.94 7.77 39.73; -0.01 9.72 38.40; -0.01 7.77 37.15; -1.95 1.94 37.15; 1.94 7.77 35.90; -0.01 9.72 34.57; 1.94 7.77 32.37; -0.01 9.72 31.04; -0.01 7.77 29.79; -1.95 1.94 29.79; 1.94 7.78 28.54; -0.01 9.72 27.21; 1.93 7.79 25.00; -3.91 1.95 23.65; -0.04 7.80 22.40; -1.98 1.98 22.44; 1.96 7.73 21.21; -3.61 2.08 19.45; -4.39 5.34 6.00; -1.47 6.31 7.30; -3.90 3.88 7.12; -2.10 4.48 7.16; 0.13 5.23 7.16; -4.39 5.34 8.42; -1.47 6.31 9.18; -4.39 5.34 10.34; -0.98 4.85 10.43; 0.81 5.45 10.36; -2.77 4.26 10.36; -1.47 6.31 11.67; -4.38 5.33 12.29; -1.47 6.32 13.61; -3.90 3.88 13.55; -2.11 4.48 13.60; 0.15 5.23 13.58; -4.40 5.34 14.80; -1.47 6.29 15.52; -4.38 5.36 16.71; -1.02 4.87 16.83; 0.80 5.46 16.75; -2.80 4.25 16.79; -1.57 6.32 17.97; -3.41 2.42 6.00; -0.49 3.40 7.30; 0.97 8.75 7.12; -1.12 1.56 7.16; 1.11 2.31 7.16; -3.41 2.42 8.42; -0.49 3.39 9.18; -3.41 2.42 10.34; -0.01 1.94 10.43; -6.00 6.42 10.36; -1.80 1.34 10.36; -0.49 3.39 11.68; -3.42 2.44 12.29; -0.49 3.40 13.63; 0.96 8.76 13.52; -1.14 1.56 13.60; 1.12 2.31 13.60; -3.40 2.43 14.80; -0.50 3.38 15.55; -3.42 2.40 16.71; -0.01 1.94 16.85; -5.99 6.46 16.78; -1.81 1.31 16.78; -0.55 3.41 17.94; 1.45 7.29 6.00; -7.31 4.37 7.30; 1.94 5.83 7.12; -4.04 10.32 7.16; -5.70 3.28 7.16; 1.45 7.29 8.42; -7.31 4.37 9.18; 1.45 7.29 10.33; -2.93 10.70 10.43; -5.03 3.51 10.36; 3.07 6.20 10.36; -7.31 4.37 11.68; 1.45 7.30 12.26; -7.31 4.37 13.63; 1.94 5.83 13.48; -4.06 10.32 13.58; -5.69 3.28 13.60; 1.47 7.29 14.71; -7.30 4.38 15.55; 1.46 7.27 16.57; -2.89 10.68 16.83; -5.00 3.52 16.79; 3.07 6.20 16.75; -7.25 4.35 17.94; -5.36 8.26 6.00; -2.44 9.23 7.30; -4.87 6.80 7.12; -3.07 7.40 7.16; -0.84 8.15 7.16; -5.36 8.26 8.42; -2.44 9.24 9.18; -5.36 8.26 10.33; -1.95 7.77 10.42; -0.16 8.37 10.36; -3.74 7.17 10.36; -2.44 9.23 11.67; -5.36 8.25 12.26; -2.44 9.23 13.61; -4.87 6.79 13.52; -3.08 7.39 13.58; -0.82 8.15 13.58; -5.37 8.26 14.71; -2.44 9.26 15.52; -5.37 8.28 16.57; -1.95 7.77 16.81; -0.15 8.34 16.71; -3.76 7.20 16.71; -2.34 9.23 17.97"}, "run_times": ["structure search with the learned potential PET-MAD and D3 (246 atoms): 619 s on 16 vCPUs (AMD EPYC).", "r²SCAN+rVV10 relaxation of the stack in our DFT code (246 atoms): 630 s on 32 vCPUs (AMD EPYC).", "r²SCAN+rVV10 gating of the stack with frozen ions in our DFT code, 2 runs (246 atoms): 702 to 736 s each on 32 vCPUs (AMD EPYC).", "r²SCAN+rVV10 gating of the stack with relaxed ions in our DFT code (246 atoms): 7,557 s on 60 vCPUs (Intel Xeon).", "r²SCAN+rVV10 dielectric response of the bulk crystal in our DFT code (6 atoms): 39 s on 16 vCPUs (AMD EPYC)."]}